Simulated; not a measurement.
{"molecule": "MoO2Cl(OEt)", "what": "How chloro(ethoxo)dioxomolybdenum ionises, takes up an electron and breaks into ions, in the gas", "formula": "C2H5ClMoO3", "ligands": {"OEt": "ethoxo"}, "about": "Each species is calculated as one molecule in vacuum, in its lowest form found. Molecules are chosen to fill series, and some have never been made.", "series": ["The ions of MoO2ClX, in the gas", "The ions of MoOₙCl(OEt), in the gas", "Ions by the loss of O from MoO2ClX, in the gas", "Ions by the loss of Cl from MoO2ClX, in the gas", "Ions by the loss of Cl from MoOₙCl(OEt), in the gas", "Ions by the loss of X from MoO2ClX, in the gas", "Ions by the loss of OEt from MoOₙCl(OEt), in the gas"], "method": {"program": "PySCF 2.15.1, with density fitting. Our own code converges most of its orbitals, by direct minimisation, moves the atoms, and does some of its sums in a faster order.", "structures": "Relaxed in ωB97X-D3(BJ) and def2-TZVP (def2-SVP on C and H past 12 atoms), with core potentials beyond Kr, and with diffuse s and p functions for an anion. Differences of its forces gave the harmonic vibrations. Hirshfeld's charges and spins rest on spherical, spin-restricted Hartree–Fock atoms in their ground configurations, with fractional fillings.", "search": "A neutral's shapes, conformers and spins were searched with the learned potential OrbMol-v2, and then with DFT. Each ion was relaxed in its likely spins, first in def2-SVP, from the neutral's structure, from forms that the potential proposed and, with up to 8 atoms, from stretched and bent ones. It's the lowest form that any start reached, even if its bonds changed. Other isomers weren't searched for, and may lie lower.", "energies": "Differences of single points on those structures, with all electrons and scalar relativity (X2C), in x2c-TZVPPall with diffuse s, p and d functions (on H, x2c-TZVPall with a diffuse s). Each electronic state is the lowest found in ωB97X-D3(BJ), and the other methods start from it. Open shells are unrestricted, and so is a singlet where that was found to lower it. The main method is ωB97M-V, whose VV10 term is added after convergence, and B2GP-PLYP is a double hybrid. Each species has the spin that is lowest in ωB97M-V, unless all three other functionals put another lower. PBE0, and r²SCAN more so, tend to spread a hole or an extra electron too widely, which makes such ions too stable. An anion counts only if it holds its electron, in ωB97M-V and at its own structure, since the energy of one that doesn't depends on the basis.", "CCSD(T)": "On BHandHLYP's determinant of the same state, in x2c-QZVPPall with diffuse s to f functions (on H, x2c-TZVPPall with diffuse s and p). The empty orbitals are cut to the natural ones with fillings over about 10⁻⁴, and MP2 adds the rest. The valence is correlated, with the outer core of groups 1 to 12 and the filled d shell of groups 13 and 14. It isn't extrapolated to a complete basis.", "shared_terms": "Every method's value includes the same spin–orbit shift, from two-component X2C with Boettger's screening, in a split-valence basis, with 30% exact and 70% non-collinear Slater exchange, whose spin part is scaled where a transition metal's spin would otherwise change. In tests that scaling itself lowered a state by up to 0.14 eV (2% of an ionisation energy), and which states had it isn't recorded. The shift can also miss much of a degenerate level's lowering, which matters most in small radicals of heavy metals. Adiabatic values and thresholds are for 0 K, with the same unscaled zero-point energies. Vertical ones have none. An affinity is positive where the anion lies below the neutral.", "neutrals_whose_search_was_refined_in_PBE0-D3(BJ)_in_dft": ["MoO2(OEt)", "MoO2Cl", "OEt"]}, "checks_against_measurements": ["On 24 measured vertical ionisation energies of transition metals' compounds (d⁰ and d¹⁰ halides and oxides, metallocenes and two carbonyls), ωB97M-V is off by a mean of 0.22 eV (2.3%), which passes the limit of 5% that was set beforehand, as do its trends. It had no case like this one, so this counts as unchecked.", "On 23 measured adiabatic ionisation energies of transition metals' compounds (small oxides, carbonyls, Cp compounds and three monofluorides), ωB97M-V is off by a mean of 0.22 eV (2.9%), which passes the limit of 5% that was set beforehand, as do its trends. It had no case like this one, so this counts as unchecked.", "On 36 measured adiabatic electron affinities of transition metals' compounds (mostly oxides and carbonyls, with only two halides), ωB97M-V is off by a mean of 0.20 eV (9.8%), which passes the limit of 12% that was set beforehand, as do its trends. It had no case like this one, so this counts as unchecked.", "On 14 measured vertical detachment energies (two thirds of them of metal halides' closed-shell anions), ωB97M-V is off by a mean of 0.13 eV (2.7%), but that is too few to judge. It gave no value for 1 more. Its mean signed error is -2.0%, and its largest is 0.22 eV. Its differences between related molecules are 17% off, and 5 of the 5 that are clearly not zero have the right sign. The other methods' mean errors are PBE0-D3(BJ) 11.1% on 14, r²SCAN-D4 15.0% on 14, B2GP-PLYP-D3(BJ) 5.4% on 14, CCSD(T) 1.2% on 14.", "On 16 measured thresholds of dissociative ionisation (of halomethanes, three hydrides and three carbonyls), ωB97M-V is off by a mean of 0.25 eV (2.1%), which passes the limit of 3% that was set beforehand, as do its trends. It had no case like this one, so this counts as unchecked.", "Vertical affinities and the other thresholds have no check of their own."], "check_of_the_search": "120 of these molecules, of up to 25 atoms, were drawn at random and calculated again from other starts, with twice the search. Of 63 main-group ones, 59 kept their ionisation energies and adiabatic affinity within 0.05 eV (about 0.5% of an ionisation energy), and in 1 a value changed by over 0.2 eV or only one search found the ion. Of 57 with a transition metal, 54 kept their ionisation energies and adiabatic affinity within 0.05 eV (about 0.5% of an ionisation energy), and in none a value changed by over 0.2 eV or only one search found the ion.", "check_in_a_second_code": "Psi4 1.11 repeated ωB97M-V's single points for 56 small molecules drawn at random, from its own first guess and with no search for the electronic state. Of 99 adiabatic ionisation energies and affinities, 88 agree within 0.02 eV (about 0.2% of an ionisation energy, or 1% of an affinity), and 9 differ by over 0.1 eV. In 8 of those Psi4's total energies are the higher, as they would be if it stopped in a higher state. The median difference is 0.3 meV. ", "doubts": ["Some of these results are doubtful; see the notes after them."], "ionisation": {"vertical_ionisation_energy": {"eV": {"ωB97M-V": 11.29, "PBE0-D3(BJ)": 11.0, "r²SCAN-D4": 10.73, "B2GP-PLYP-D3(BJ)": 11.54, "CCSD(T)": 11.31}, "agreement": "They agree on its sign, and span 0.81 eV (7% of ωB97M-V's).", "of_which_eV": {"spin–orbit": 0.0}}, "adiabatic_ionisation_energy": {"eV": {"ωB97M-V": 10.43, "PBE0-D3(BJ)": 10.28, "r²SCAN-D4": 10.18, "B2GP-PLYP-D3(BJ)": 10.48, "CCSD(T)": 10.59}, "agreement": "They agree on its sign, and span 0.41 eV (4% of ωB97M-V's).", "of_which_eV": {"zero-point": -0.13, "spin–orbit": 0.0}}, "the_ion's_relaxation_from_the_neutral's_structure_in_ωB97M-V_eV": -0.73, "the_orbital_that_is_emptied_in_ωB97M-V": {"percent_on": {"O 2p": 71, "C 2p": 13, "Cl 3p": 6, "H 1s": 6}, "rms_radius_Å": 1.9, "without_that_electron_it_is_a": "doublet"}}, "attachment": {"vertical_electron_affinity": {"eV": {"ωB97M-V": 1.11, "PBE0-D3(BJ)": 0.97, "r²SCAN-D4": 0.7, "B2GP-PLYP-D3(BJ)": 0.61, "CCSD(T)": 0.81}, "agreement": "They agree on its sign, and span 0.50 eV (45% of ωB97M-V's).", "of_which_eV": {"spin–orbit": 0.0}}, "adiabatic_electron_affinity": {"eV": {"ωB97M-V": 2.08, "PBE0-D3(BJ)": 1.9, "r²SCAN-D4": 1.73, "B2GP-PLYP-D3(BJ)": 1.67, "CCSD(T)": 1.88}, "agreement": "They agree on its sign, and span 0.41 eV (20% of ωB97M-V's).", "of_which_eV": {"zero-point": 0.05, "spin–orbit": 0.0}}, "anion's_vertical_detachment_energy": {"eV": {"ωB97M-V": 2.85, "PBE0-D3(BJ)": 2.65, "r²SCAN-D4": 2.35, "B2GP-PLYP-D3(BJ)": 2.25, "CCSD(T)": 2.5}, "agreement": "They agree on its sign, and span 0.60 eV (21% of ωB97M-V's).", "of_which_eV": {"spin–orbit": 0.0}}, "the_ion's_relaxation_from_the_neutral's_structure_in_ωB97M-V_eV": -0.92, "the_extra_electron's_orbital_in_the_relaxed_anion_in_ωB97M-V": {"percent_on": {"Mo 4d": 62, "O 2p": 22, "Cl 3p": 8, "beyond the free atoms' filled and partly filled shells": 6}, "rms_radius_Å": 1.6, "without_that_electron_it_is_a": "singlet"}}, "breaking": {"a_threshold_is": "The least energy that an electron has to bring, for two parts at rest in their lowest forms. An ion can appear later than that, since no barrier or rate of breaking is calculated, and attachment happens only at the molecule's resonances, which aren't calculated either. A negative threshold means that the step gives out energy. To break a bond into neutrals or an ion pair, an electron usually has to excite the molecule first, which can take several eV more than the energy given. Only the breaks that are listed were calculated, and another, such as one within a ligand or the loss of H2 or HX, may need less.", "breaks": [{"parts": [{"species": "MoOCl(OEt)", "name": "chloro(ethoxo)oxomolybdenum", "spins": {"MoOCl(OEt)": "triplet", "MoOCl(OEt)⁺": "doublet", "MoOCl(OEt)⁻": "doublet"}, "in_ωB97M-V_eV": {"adiabatic ionisation energy": 8.18, "adiabatic electron affinity": 1.59}}, {"species": "O", "name": "oxygen atom", "spins": {"O": "triplet", "O⁺": "quartet", "O⁻": "doublet"}, "in_ωB97M-V_eV": {"adiabatic ionisation energy": 13.79, "adiabatic electron affinity": 1.47}}], "thresholds": [{"bond dissociation energy at 0 K": "MoO2Cl(OEt) → MoOCl(OEt) + O", "eV": {"ωB97M-V": 6.04, "PBE0-D3(BJ)": 6.12, "r²SCAN-D4": 6.64, "B2GP-PLYP-D3(BJ)": 6.64, "CCSD(T)": 6.43}, "agreement": "They agree on its sign, and span 0.60 eV (10% of ωB97M-V's).", "of_which_eV": {"zero-point": -0.12, "spin–orbit": 0.0}}, {"dissociative ionisation": "e⁻ + MoO2Cl(OEt) → MoOCl(OEt)⁺ + O + 2 e⁻", "eV": {"ωB97M-V": 14.22, "PBE0-D3(BJ)": 14.18, "r²SCAN-D4": 14.46, "B2GP-PLYP-D3(BJ)": 14.47, "CCSD(T)": 14.43}, "agreement": "They agree on its sign, and span 0.29 eV (2% of ωB97M-V's).", "of_which_eV": {"zero-point": -0.1, "spin–orbit": 0.0}, "dissociation_energy_of_MoO2Cl(OEt)⁺_into_these_in_ωB97M-V_eV": 3.79}, {"dissociative ionisation": "e⁻ + MoO2Cl(OEt) → MoOCl(OEt) + O⁺ + 2 e⁻", "eV": {"ωB97M-V": 19.82, "PBE0-D3(BJ)": 19.95, "r²SCAN-D4": 20.33, "B2GP-PLYP-D3(BJ)": 20.29, "CCSD(T)": 19.93}, "agreement": "They agree on its sign, and span 0.51 eV (3% of ωB97M-V's).", "of_which_eV": {"zero-point": -0.12, "spin–orbit": 0.0}, "dissociation_energy_of_MoO2Cl(OEt)⁺_into_these_in_ωB97M-V_eV": 9.39}, {"dissociative attachment": "e⁻ + MoO2Cl(OEt) → MoOCl(OEt)⁻ + O", "eV": {"ωB97M-V": 4.45, "PBE0-D3(BJ)": 4.74, "r²SCAN-D4": 5.3, "B2GP-PLYP-D3(BJ)": 5.17, "CCSD(T)": 4.86}, "agreement": "They agree on its sign, and span 0.85 eV (19% of ωB97M-V's).", "of_which_eV": {"zero-point": -0.16, "spin–orbit": -0.01}, "dissociation_energy_of_MoO2Cl(OEt)⁻_into_these_in_ωB97M-V_eV": 6.52}, {"dissociative attachment": "e⁻ + MoO2Cl(OEt) → MoOCl(OEt) + O⁻", "eV": {"ωB97M-V": 4.57, "PBE0-D3(BJ)": 4.75, "r²SCAN-D4": 5.15, "B2GP-PLYP-D3(BJ)": 5.26, "CCSD(T)": 5.04}, "agreement": "They agree on its sign, and span 0.69 eV (15% of ωB97M-V's).", "of_which_eV": {"zero-point": -0.12, "spin–orbit": 0.0}, "dissociation_energy_of_MoO2Cl(OEt)⁻_into_these_in_ωB97M-V_eV": 6.64}, {"ion pair": "e⁻ + MoO2Cl(OEt) → MoOCl(OEt)⁺ + O⁻ + e⁻", "eV": {"ωB97M-V": 12.75, "PBE0-D3(BJ)": 12.81, "r²SCAN-D4": 12.98, "B2GP-PLYP-D3(BJ)": 13.09, "CCSD(T)": 13.04}, "agreement": "They agree on its sign, and span 0.34 eV (3% of ωB97M-V's).", "of_which_eV": {"zero-point": -0.1, "spin–orbit": 0.0}}]}, {"parts": [{"species": "MoO2(OEt)", "name": "ethoxodioxomolybdenum", "spins": {"MoO2(OEt)": "doublet", "MoO2(OEt)⁺": "singlet", "MoO2(OEt)⁻": "singlet"}, "in_ωB97M-V_eV": {"adiabatic ionisation energy": 8.6, "adiabatic electron affinity": 1.91}}, {"species": "Cl", "name": "chlorine atom", "spins": {"Cl": "doublet", "Cl⁺": "triplet", "Cl⁻": "singlet"}, "in_ωB97M-V_eV": {"adiabatic ionisation energy": 12.99, "adiabatic electron affinity": 3.59}}], "thresholds": [{"bond dissociation energy at 0 K": "MoO2Cl(OEt) → MoO2(OEt) + Cl", "eV": {"ωB97M-V": 4.2, "PBE0-D3(BJ)": 4.28, "r²SCAN-D4": 4.45, "B2GP-PLYP-D3(BJ)": 4.44, "CCSD(T)": 4.28}, "agreement": "They agree on its sign, and span 0.25 eV (6% of ωB97M-V's).", "of_which_eV": {"zero-point": -0.06, "spin–orbit": -0.04}}, {"dissociative ionisation": "e⁻ + MoO2Cl(OEt) → MoO2(OEt)⁺ + Cl + 2 e⁻", "eV": {"ωB97M-V": 12.8, "PBE0-D3(BJ)": 12.78, "r²SCAN-D4": 12.8, "B2GP-PLYP-D3(BJ)": 12.63, "CCSD(T)": 12.71}, "agreement": "They agree on its sign, and span 0.17 eV (1% of ωB97M-V's).", "of_which_eV": {"zero-point": -0.05, "spin–orbit": -0.04}, "dissociation_energy_of_MoO2Cl(OEt)⁺_into_these_in_ωB97M-V_eV": 2.37}, {"dissociative ionisation": "e⁻ + MoO2Cl(OEt) → MoO2(OEt) + Cl⁺ + 2 e⁻", "eV": {"ωB97M-V": 17.19, "PBE0-D3(BJ)": 17.26, "r²SCAN-D4": 17.48, "B2GP-PLYP-D3(BJ)": 17.33, "CCSD(T)": 17.18}, "agreement": "They agree on its sign, and span 0.30 eV (2% of ωB97M-V's).", "of_which_eV": {"zero-point": -0.06, "spin–orbit": -0.01}, "dissociation_energy_of_MoO2Cl(OEt)⁺_into_these_in_ωB97M-V_eV": 6.76}, {"dissociative attachment": "e⁻ + MoO2Cl(OEt) → MoO2(OEt)⁻ + Cl", "eV": {"ωB97M-V": 2.29, "PBE0-D3(BJ)": 2.61, "r²SCAN-D4": 2.87, "B2GP-PLYP-D3(BJ)": 2.73, "CCSD(T)": 2.41}, "agreement": "They agree on its sign, and span 0.58 eV (25% of ωB97M-V's).", "of_which_eV": {"zero-point": -0.1, "spin–orbit": -0.04}, "dissociation_energy_of_MoO2Cl(OEt)⁻_into_these_in_ωB97M-V_eV": 4.37}, {"dissociative attachment": "e⁻ + MoO2Cl(OEt) → MoO2(OEt) + Cl⁻", "eV": {"ωB97M-V": 0.62, "PBE0-D3(BJ)": 0.76, "r²SCAN-D4": 0.88, "B2GP-PLYP-D3(BJ)": 0.93, "CCSD(T)": 0.76}, "agreement": "They agree on its sign, and span 0.31 eV (50% of ωB97M-V's).", "of_which_eV": {"zero-point": -0.06, "spin–orbit": 0.0}, "dissociation_energy_of_MoO2Cl(OEt)⁻_into_these_in_ωB97M-V_eV": 2.69}, {"ion pair": "e⁻ + MoO2Cl(OEt) → MoO2(OEt)⁺ + Cl⁻ + e⁻", "eV": {"ωB97M-V": 9.22, "PBE0-D3(BJ)": 9.26, "r²SCAN-D4": 9.23, "B2GP-PLYP-D3(BJ)": 9.12, "CCSD(T)": 9.19}, "agreement": "They agree on its sign, and span 0.14 eV (2% of ωB97M-V's).", "of_which_eV": {"zero-point": -0.05, "spin–orbit": 0.0}}]}, {"parts": [{"species": "MoO2Cl", "name": "chlorodioxomolybdenum", "spins": {"MoO2Cl": "doublet", "MoO2Cl⁺": "singlet", "MoO2Cl⁻": "triplet"}, "in_ωB97M-V_eV": {"adiabatic ionisation energy": 9.43, "adiabatic electron affinity": 2.57}}, {"species": "OEt", "name": "ethoxyl radical", "spins": {"OEt": "doublet", "OEt⁺": "singlet", "OEt⁻": "singlet"}, "in_ωB97M-V_eV": {"adiabatic ionisation energy, to OEt⁺ (rearranged)": 6.28, "adiabatic electron affinity": 1.55}, "notes": ["OEt⁺ has 1 stretched or broken C–H bond (1.89 Å) and 1 new O–H contact at a bonding distance (0.98 Å).", "In the search's def2-SVP, the lowest form with the neutral's bonds is a triplet 3.9 eV higher, which may not be a minimum."]}], "thresholds": [{"bond dissociation energy at 0 K": "MoO2Cl(OEt) → MoO2Cl + OEt", "eV": {"ωB97M-V": 4.06, "PBE0-D3(BJ)": 4.07, "r²SCAN-D4": 4.19, "B2GP-PLYP-D3(BJ)": 4.39, "CCSD(T)": 4.28}, "agreement": "They agree on its sign, and span 0.33 eV (8% of ωB97M-V's).", "of_which_eV": {"zero-point": -0.2, "spin–orbit": 0.0}}, {"dissociative ionisation": "e⁻ + MoO2Cl(OEt) → MoO2Cl⁺ + OEt + 2 e⁻", "eV": {"ωB97M-V": 13.49, "PBE0-D3(BJ)": 13.41, "r²SCAN-D4": 13.41, "B2GP-PLYP-D3(BJ)": 13.46, "CCSD(T)": 13.57}, "agreement": "They agree on its sign, and span 0.16 eV (1% of ωB97M-V's).", "of_which_eV": {"zero-point": -0.18, "spin–orbit": 0.0}, "dissociation_energy_of_MoO2Cl(OEt)⁺_into_these_in_ωB97M-V_eV": 3.06}, {"dissociative ionisation": "e⁻ + MoO2Cl(OEt) → MoO2Cl + OEt⁺ (rearranged) + 2 e⁻", "eV": {"ωB97M-V": 10.34, "PBE0-D3(BJ)": 10.47, "r²SCAN-D4": 10.63, "B2GP-PLYP-D3(BJ)": 10.68, "CCSD(T)": 10.59}, "agreement": "They agree on its sign, and span 0.34 eV (3% of ωB97M-V's).", "of_which_eV": {"zero-point": -0.08, "spin–orbit": 0.0}, "dissociation_energy_of_MoO2Cl(OEt)⁺_into_these_in_ωB97M-V_eV": -0.09}, {"dissociative attachment": "e⁻ + MoO2Cl(OEt) → MoO2Cl⁻ + OEt", "eV": {"ωB97M-V": 1.49, "PBE0-D3(BJ)": 1.59, "r²SCAN-D4": 1.86, "B2GP-PLYP-D3(BJ)": 2.11, "CCSD(T)": 1.88}, "agreement": "They agree on its sign, and span 0.62 eV (42% of ωB97M-V's).", "of_which_eV": {"zero-point": -0.23, "spin–orbit": 0.0}, "dissociation_energy_of_MoO2Cl(OEt)⁻_into_these_in_ωB97M-V_eV": 3.57}, {"dissociative attachment": "e⁻ + MoO2Cl(OEt) → MoO2Cl + OEt⁻", "eV": {"ωB97M-V": 2.51, "PBE0-D3(BJ)": 2.61, "r²SCAN-D4": 2.69, "B2GP-PLYP-D3(BJ)": 2.79, "CCSD(T)": 2.62}, "agreement": "They agree on its sign, and span 0.28 eV (11% of ωB97M-V's).", "of_which_eV": {"zero-point": -0.2, "spin–orbit": 0.0}, "dissociation_energy_of_MoO2Cl(OEt)⁻_into_these_in_ωB97M-V_eV": 4.59}, {"ion pair": "e⁻ + MoO2Cl(OEt) → MoO2Cl⁻ + OEt⁺ (rearranged) + e⁻", "eV": {"ωB97M-V": 7.77, "PBE0-D3(BJ)": 8.0, "r²SCAN-D4": 8.3, "B2GP-PLYP-D3(BJ)": 8.4, "CCSD(T)": 8.19}, "agreement": "They agree on its sign, and span 0.63 eV (8% of ωB97M-V's).", "of_which_eV": {"zero-point": -0.11, "spin–orbit": 0.0}}]}], "notes": ["In ωB97M-V the lowest dissociative ionisation here is e⁻ + MoO2Cl(OEt) → MoO2Cl + OEt⁺ (rearranged) + 2 e⁻, at 10.34 eV. It's the lowest in the other methods too.", "Of the thresholds given, the lowest whose ion keeps its own bonds is e⁻ + MoO2Cl(OEt) → MoO2(OEt)⁺ + Cl + 2 e⁻, at 12.80 eV.", "In ωB97M-V the form found of MoO2Cl(OEt)⁺ lies 0.09 eV above MoO2Cl and OEt⁺ (rearranged), so it's at best metastable, and a loose complex of those would be lower.", "In ωB97M-V the lowest dissociative attachment here is e⁻ + MoO2Cl(OEt) → MoO2(OEt) + Cl⁻, at 0.62 eV. It's the lowest in the other methods too."]}, "structures": [{"species": "MoO2Cl(OEt)", "spin": "singlet", "starts_relaxed": {"by the learned potential": 32, "by DFT": 3}, "in_ωB97X-D3(BJ)": {"parts": [{"part": "Mo", "count": 1, "Hirshfeld_charge_e": 0.94}, {"part": "O", "count": 2, "distances_Å": {"Mo–O": 1.669}, "Hirshfeld_charge_e": -0.33}, {"part": "Cl", "count": 1, "distances_Å": {"Mo–Cl": 2.264}, "Hirshfeld_charge_e": -0.19}, {"part": "OEt", "count": 1, "distances_Å": {"Mo–O": 1.84}, "Hirshfeld_charge_e": -0.09}], "angles_degrees": {"Cl–Mo–O": [109, 110], "O–Mo–O": [109]}, "zero_point_energy_eV": 2.158, "atoms_Å": "Mo 0.000 0.000 0.000; O 1.214 0.755 0.861; O -1.005 1.168 -0.633; Cl -1.155 -1.373 1.380; C 2.286 -2.489 -0.264; C 2.038 -1.578 -1.451; O 0.743 -0.966 -1.378; H 3.252 -2.988 -0.375; H 1.506 -3.250 -0.195; H 2.309 -1.919 0.669; H 2.057 -2.135 -2.391; H 2.785 -0.780 -1.503"}}, {"species": "MoO2Cl(OEt)⁺", "spin": "doublet", "⟨S²⟩_in_ωB97M-V": 0.76, "starts_relaxed": {"by the learned potential": 30, "by DFT": 3}, "in_ωB97X-D3(BJ)": {"parts": [{"part": "Mo", "count": 1, "Hirshfeld_charge_e": 1.03, "Hirshfeld_spin": -0.02}, {"part": "O", "count": 2, "distances_Å": {"Mo–O": 1.649}, "Hirshfeld_charge_e": -0.23, "Hirshfeld_spin": 0.03}, {"part": "Cl", "count": 1, "distances_Å": {"Mo–Cl": 2.206}, "Hirshfeld_charge_e": -0.04, "Hirshfeld_spin": 0.0}, {"part": "OEt", "count": 1, "distances_Å": {"Mo–O": 2.035}, "Hirshfeld_charge_e": 0.48, "Hirshfeld_spin": 0.96}], "angles_degrees": {"Cl–Mo–O": [112, 114], "O–Mo–O": [106, 107]}, "zero_point_energy_eV": 2.026, "atoms_Å": "Mo 0.000 0.000 0.000; O -1.026 -1.278 0.184; O 1.032 -0.038 1.286; Cl -1.088 1.915 -0.127; C 1.998 -2.584 -0.922; C 1.900 -1.479 -1.929; O 1.125 -0.412 -1.644; H 2.664 -3.364 -1.293; H 1.014 -3.026 -0.738; H 2.399 -2.208 0.025; H 1.596 -1.791 -2.969; H 2.882 -1.041 -2.270"}}, {"species": "MoO2Cl(OEt)⁻", "spin": "doublet", "⟨S²⟩_in_ωB97M-V": 0.75, "starts_relaxed": {"by the learned potential": 30, "by DFT": 3}, "in_ωB97X-D3(BJ)": {"parts": [{"part": "Mo", "count": 1, "Hirshfeld_charge_e": 0.71, "Hirshfeld_spin": 0.79}, {"part": "O", "count": 2, "distances_Å": {"Mo–O": 1.711}, "Hirshfeld_charge_e": -0.48, "Hirshfeld_spin": 0.03}, {"part": "Cl", "count": 1, "distances_Å": {"Mo–Cl": 2.377}, "Hirshfeld_charge_e": -0.39, "Hirshfeld_spin": 0.07}, {"part": "OEt", "count": 1, "distances_Å": {"Mo–O": 1.946}, "Hirshfeld_charge_e": -0.36, "Hirshfeld_spin": 0.08}], "angles_degrees": {"Cl–Mo–O": [92, 113], "O–Mo–O": [109, 110, 116]}, "zero_point_energy_eV": 2.107, "atoms_Å": "Mo 0.000 0.000 0.000; O 1.040 0.120 1.353; O -0.048 1.351 -1.046; Cl -2.154 -0.847 0.542; C 2.681 -2.384 -0.528; C 1.740 -1.740 -1.539; O 0.445 -1.598 -1.018; H 3.688 -2.495 -0.944; H 2.306 -3.372 -0.245; H 2.734 -1.768 0.373; H 1.681 -2.363 -2.444; H 2.149 -0.765 -1.850"}}], "notes_on_the_results": {"doubts": ["ωB97M-V is 0.47 eV from CCSD(T) for e⁻ + MoO2Cl(OEt) → MoOCl(OEt) + O⁻ (and over 0.35 eV for the anion's vertical detachment energy and 4 more thresholds), so the main value is unsure.", "CCSD(T) is unsure, since its triples move it by 0.88 eV for e⁻ + MoO2Cl(OEt) → MoOCl(OEt) + O⁺ + 2 e⁻ (and over 0.6 eV for 3 more thresholds).", "The singlet of MoO2Cl⁻ lies too close to its triplet to be sure of its spin.", "OEt keeps 1 imaginary mode, of up to 64i cm⁻¹, which pushing the atoms that way didn't remove.", "In the reference determinant of B2GP-PLYP-D3(BJ), MoO2Cl(OEt)⁺ at the neutral's structure is a mixture of spins (⟨S²⟩ is 0.95, against 0.75 for a pure doublet), which makes B2GP-PLYP-D3(BJ) less sure."]}, "run_times": ["search over shapes, conformers and spins, with the learned potential OrbMol-v2, 2 runs (11 to 12 atoms): 36 to 64 s each on 4 vCPUs (AMD EPYC).", "ωB97X-D3(BJ) relaxations of a neutral species, with its vibrations, and its single points in four functionals and with spin–orbit coupling, and its ions at that structure, its Hartree–Fock orbitals and its dipole in small fields, in PySCF, 3 runs (11 to 12 atoms): 980 to 2,694 s each on 8 vCPUs (AMD EPYC, Intel Xeon).", "CCSD(T) in a quadruple-zeta basis, in PySCF, 6 runs (12 atoms): 737 to 8,615 s each on 32 vCPUs (AMD EPYC).", "search over the ions' shapes, conformers and spins, with the learned potential OrbMol-v2, 5 runs (4 to 12 atoms): 28 to 69 s each on 4 vCPUs (AMD EPYC, Intel Xeon).", "ωB97X-D3(BJ) relaxations of a cation, with its vibrations, and its single points in four functionals and with spin–orbit coupling, in PySCF, 3 runs (11 to 12 atoms): 844 to 1,749 s each on 8 vCPUs (AMD EPYC, Intel Xeon).", "ωB97X-D3(BJ) relaxations of an anion, with its vibrations, and its single points in four functionals and with spin–orbit coupling, in PySCF, 3 runs (11 to 12 atoms): 1,474 to 2,461 s each on 8 vCPUs (AMD EPYC, Intel Xeon).", "CCSD(T) in a quadruple-zeta basis, in PySCF, 18 runs (4 to 11 atoms): 62 to 6,073 s each on 16 vCPUs (AMD EPYC, Intel Xeon).", "ωB97X-D3(BJ) relaxations of a neutral species, with its vibrations, and its single points in four functionals and with spin–orbit coupling, and its ions at that structure, its Hartree–Fock orbitals and its dipole in small fields, in PySCF, 4 runs (1 to 8 atoms): 20 to 1,037 s each on 4 vCPUs (AMD EPYC).", "CCSD(T) in a quadruple-zeta basis, in PySCF, 9 runs (1 to 8 atoms): 5 to 244 s each on 4 vCPUs (AMD EPYC).", "ωB97X-D3(BJ) relaxations of a cation, with its vibrations, and its single points in four functionals and with spin–orbit coupling, in PySCF, 4 runs (1 to 8 atoms): 7 to 338 s each on 4 vCPUs (AMD EPYC).", "ωB97X-D3(BJ) relaxations of an anion, with its vibrations, and its single points in four functionals and with spin–orbit coupling, in PySCF, 4 runs (1 to 8 atoms): 10 to 722 s each on 4 vCPUs (AMD EPYC)."]}